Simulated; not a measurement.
{"formula": "Sr2CrN3", "space_group": "P-1", "property": "point defect", "of": {"defect": "Si on N's site", "site": ["N", "2i", 0.3089, 0.9163, 0.4923]}, "method": {"name": "r²SCAN supercell at one k-point, searched from several starting structures in PBEsol, corrected for its size, and set against HSE06's band edges", "program": "VASP 6.6.1, with our DFT code for the band edges and the permittivity, and pydefect 0.10.1 for the correction", "known_error": "Twenty-four acceptors' levels were 0.26 eV from measured ones on average, and mostly too deep; formation energies were 0.5 eV off for Schottky and Frenkel pairs, nearly all in halides, and a like calculation of neutral oxygen vacancies was 0.8 eV off."}, "notes": ["Charges from +1 to −1 were calculated, in a supercell of 60 atoms whose images lie 9.5 Å apart. There, at one mean-value k-point, away from Γ, VASP relaxed nine defect structures with PBEsol, and then, with r²SCAN, the best at each charge that the defect held. A relaxation stops, often at its first step in the second functional, once it is predicted to gain under 4 meV more in the first or 8 meV in the second, and that gain is counted. One that runs out of steps may have up to 50 meV left. The size correction (after Kumagai and Oba) uses a static permittivity of 14.7 to 16.5 by axis. Of three sites it is on the one that is lowest at a charge of −1, by 0.06 and 0.66 eV in PBEsol. Its other charges were started only there, and on another site its levels may differ.", "N₂ is taken as no richer than at 1000 K and 1 bar, and all else is at 0 K."], "caution": "Some of these results are doubtful; see the notes after them.", "values": {"host_band_gap_eV": 1.95, "stable_charges": [1, 0, -1], "transition_levels": [{"charges": "+1/0", "above_valence_band_eV": 0.58, "below_conduction_band_eV": 1.37}, {"charges": "0/-1", "above_valence_band_eV": 1.23, "below_conduction_band_eV": 0.73}], "formation_energy_with_fermi_level_at_valence_band_top_eV": {"+1": 2.73, "0": 3.31, "-1": 4.54}, "formation_energy_with_fermi_level_in_mid_gap_eV": 3.31, "growth_for_these_energies": {"favours_the_defect": "most", "chemical_potentials_from_elements_at_0_K_eV": {"Si": -1.29, "N": -1.98}, "in_equilibrium_with": ["elemental Cr", "solid Sr₃CrN₃ from the Materials Project", "solid SrSiN₂ from the Materials Project"]}, "unpaired_electrons": {"+1": 0, "0": 1, "-1": 0}, "capture_of_a_carrier": {"charge_before": -1, "captures": "hole", "zero_phonon_line_eV": 1.23, "relaxation_energy_eV": 0.32, "mean_phonon_energy_meV": 64, "huang_rhys_factor": 5.0, "classical_barrier_to_nonradiative_capture_eV": 0.64, "emission_peak_if_radiative_eV": 0.91, "emission_width_at_300_K_eV": 0.37}}, "structure": {"cell": {"a": 5.716, "b": 5.952, "c": 6.644, "alpha": 72.94, "beta": 67.99, "gamma": 64.38}, "sites": [["Sr", "2i", 0.0839, 0.1851, 0.1699], ["Sr", "2i", 0.3416, 0.557, 0.3032], ["Cr", "2i", 0.3617, 0.0575, 0.6819], ["N", "2i", 0.1327, 0.3542, 0.7372], ["N", "2i", 0.3089, 0.9163, 0.4923], ["N", "2i", 0.4003, 0.8377, 0.909]], "relaxed_in": "r²SCAN", "starting_structure": "a measured one from the Crystallography Open Database"}, "ground_state": {"method": "r²SCAN", "program": "our DFT code", "energy_above_hull_meV_per_atom": 0, "magnetic_order": "none"}, "notes_on_the_results": {"notes": ["Aligned by the mean electrostatic potential, HSE06's valence-band top lies 0.69 eV below r²SCAN's, and its conduction-band bottom 0.34 eV above r²SCAN's, whose gap is 0.93 eV with the supercell's settings. Unless it is said below, a deep level stays put while those edges move, so its depth changes by that edge's shift.", "At a charge of −1, it has 2 Cr at 2.20 to 2.24 Å, where N had 2 Cr at 1.86 Å, and lies 0.3 Å off the site. At a charge of 0, with one unpaired electron and 74% of the atoms' spin on two Cr, it has 2 Cr at 2.20 to 2.25 Å, where N had 2 Cr at 1.86 Å, and lies 0.3 Å off the site. At a charge of +1, it has 2 Cr at 2.20 to 2.25 Å, where N had 2 Cr at 1.86 Å, and lies 0.4 Å off the site.", "At a charge of −1 the defect can capture a hole from the valence-band top, which frees 1.23 eV. The atoms then move, by 1.7 amu^½ Å in mass-weighted distance, and give 0.32 eV to phonons, so the emission peaks at 0.91 eV. Of that relaxation, 0.18 eV is the correction for the cell's size, mostly for the ions' polarisation beyond it. The motion and its forces are only those within the cell. By the forces that set off that motion, the phonons' mean energy is 64 meV, and so the Huang–Rhys factor is 5.0. That makes the band 0.34 eV wide at half its height in the cold, and 0.37 eV at 300 K. The two states' parabolas cross 0.64 eV up, which is the classical barrier to capture without light. Any error in HSE06's gap passes into these energies. Stiff modes rule the phonons' mean energy, so the Huang–Rhys factor is a lower bound. The hole is taken from its band's edge, though by this method it first traps itself in this crystal, by 0.28 eV, which would lower the zero-phonon line by as much. In our tests in GaN, this method's emission peaks were 0.15 to 0.9 eV too low.", "The level (+1/0) lies inside r²SCAN's own valence band, and would leave the gap if it moved with that edge to HSE06's. Only the nearest neighbours are listed, so longer bonds may be left out.", "The remaining notes are on the crystal's structure and ground state.", "At its size, the gap in r²SCAN is typically 20 to 40% too narrow, by our tests, and can be under half the real one."]}, "run_times": {"this_property": ["Our DFT code, r²SCAN single point (12 atoms, 48 k-points): 9 s on 4 vCPUs (AMD EPYC).", "Our DFT code, HSE06 single point with band energies (12 atoms, 100 k-points, bands at 6 k-points): 2.6 min on 16 vCPUs (AMD EPYC).", "Our DFT code, r²SCAN single point with band energies (12 atoms, 100 k-points, bands at 4 k-points): 16 s on 4 vCPUs (AMD EPYC).", "Our DFT code, r²SCAN DFPT Γ-point phonons, permittivity and Born charges with their ground state (12 atoms, 120 k-points, further k-points of its own for the field's response): 59 s on 16 vCPUs (AMD EPYC).", "pydefect, finite-size charge corrections, 24 runs: 2 to 3 s each on 4 vCPUs (Intel Xeon), summing to 55 s.", "Its runs, timed or not, include those on the perfect crystal, and any on an element, but not those behind its hull of competing phases."]}}